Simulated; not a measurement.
{"formula": "Zr4GaC2S", "space_group": "P-6m2", "property": "plasma frequency and Fermi velocity", "method": {"name": "r²SCAN", "program": "The DFT code and BoltzTraP2 26.3.1", "known_error": "In our tests on 28 metals, its plasma frequencies missed the measured ones by 13% in the median and were mostly too high, most of all in the magnets Fe and FeSn, at 1.7 and 2.6 times the measured."}, "notes": ["BoltzTraP2 interpolated the bands from 120 irreducible k-points. The sums over the Fermi surface are at 300 K, without spin–orbit coupling. The plasma frequency is Drude's, unscreened. All electrons are taken to have one mean free path λ, which isn't calculated. Correlations that make electrons heavier are left out."], "structure": {"cell": {"a": 3.382, "c": 13.14}, "sites": [["Zr", "2g", 0, 0, 0.3604], ["Zr", "2h", "1/3", "2/3", 0.1711], ["Ga", "1a", 0, 0, 0], ["C", "2i", "2/3", "1/3", 0.2656], ["S", "1d", "1/3", "2/3", 0.5]], "relaxed_in": "r²SCAN", "starting_structure": "a calculated one from the Open Quantum Materials Database"}, "values": {"plasma_frequency_eV": 3.17, "rms_fermi_velocity_1e5_m_per_s": 5.19, "resistivity_times_mean_free_path_1e-16_ohm_m2": 26.0, "lowest_plasma_frequency_eV": 2.07, "highest_plasma_frequency_eV": 3.6, "resistivity_times_mean_free_path_along_best_axis_1e-16_ohm_m2": 20.6, "resistivity_times_mean_free_path_along_worst_axis_1e-16_ohm_m2": 54.8}, "ground_state": {"method": "r²SCAN", "program": "dft", "energy_above_hull_meV_per_atom": 21, "magnetic_order": "none"}, "notes_on_the_results": {"notes": ["The plasma frequency is 3.60 eV in the ab plane and 2.07 along c, with a root mean square of 3.17. On their own k-mesh, these sums have 0.23 states per eV and atom at the Fermi level.", "The resistivity times λ is 20.6 × 10⁻¹⁶ Ω m² in the ab plane and 54.8 along c, with a harmonic mean of 26.0."]}, "run_times": {"this_property": ["r²SCAN single point with band energies, 2 runs (8 atoms, 432 k-points): 19 s (bands at 72 k-points) and 20 s (bands at 120 k-points) on 4 vCPUs (AMD EPYC).", "r²SCAN single point with band energies (8 atoms, 432 k-points, bands at 320 k-points): 11 s on 16 vCPUs (AMD EPYC).", "BoltzTraP2, band interpolation and Boltzmann transport, 2 runs (8 atoms, 5 bands): 4 s (72 irreducible k-points) and 4 s (120 irreducible k-points) on 4 vCPUs (AMD EPYC).", "Together these used 6.1 vCPU-minutes."]}}